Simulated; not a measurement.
{"subject": "Diffusion of one Mo adatom on Cu(100) with Ni in a quarter of its top layer", "series": ["Adatoms on Cu(100) with Ni in a quarter of its top layer, in which the adatom changes", "Mo adatoms on Cu(100), with a solute in a quarter of its top layer, in which the solute changes"], "substrate": "The cell has Cu₇₆Ni₄ and one adatom, in 10.07 × 10.07 Å at 90°, and is 22.6 Å high. It was cut from the fcc crystal (a = 3.561 Å in r²SCAN+rVV10), with close-packed rows along x, and its lowest 32 atoms are held. The added element's arrangement is a chosen model, p(2×2), and wasn't compared with others, such as mixed, clustered or misfitted ones. The clean slab was relaxed in each semilocal method, also from one random shake, which found nothing lower by over 0.02 eV. No other reconstruction was tried, whatever the real face does.", "method": {"r²SCAN+rVV10": "Plane-wave PAW in the DFT code, with a cutoff of 510 eV (the middle of a smooth one), 3 × 3 k-points centred on Γ, Gaussian smearing of 0.15 eV extrapolated to zero, and a dipole correction. Spin is collinear, with a free moment. Each site and saddle is converged to 0.03 eV/Å on DFT's own forces, and each saddle's DFT curvature along its path is negative or nearly zero, unless a doubt says otherwise. Forces had an SCF tolerance of 1e-6 eV an atom, which is looser than the default. Each energy had the default, and the program's search for lower electronic states.", "PBEsol": "Converged in the same way at its own lattice constant (+0.1%), with a cutoff of 420 eV. Its points began at r²SCAN+rVV10's, and it had no search of its own for other sites or paths.", "RPBE": "Converged in the same way at its own lattice constant (+3.2%), with a cutoff of 420 eV. Its points began at r²SCAN+rVV10's, and it had no search of its own for other sites or paths.", "search": "The learned potential PET-OMat-S v1.0.0, corrected to this case's 36 r²SCAN+rVV10 points, proposed the structures. From 9 unlike places it found 1 site and traced 2 paths between sites, and 5 exchanges with one surface atom, of which DFT followed the lowest if it came within about 0.6 eV of the hops. Every energy here is DFT's, but which sites a saddle joins, and the stability of each point in other directions, rest on that corrected potential.", "left_out": "The energies have no zero-point or thermal part, and no spin–orbit coupling. The cell is neutral, and the surface has no defects but those named."}, "known_errors": ["No measurement on a strained, capped, alloyed or partly covered metal was compared. Against 87 measured barriers on flat faces, mostly of metals, r²SCAN+rVV10's median error is 26% (0.08 eV), more often too high than too low, which misses our mark of 20%. Between cases that share an adatom or a substrate and differ by over 0.1 eV, it has the right order in 169 of 186 pairs, with a mean error of 47% of the mean difference. The measurements have errors too, and those of different laboratories sometimes differ severalfold. On the 67 that all three have, the median errors are 25% in r²SCAN+rVV10, 26% in PBEsol and 19% in RPBE.", "Against 26 measured adsorption energies of metal atoms, nearly all on metals, r²SCAN+rVV10's median error is 26% (0.53 eV; always guessing the measured median gives 15%), and it binds too strongly in 21. That misses our mark of 10%.", "A harder search from other starts, begun on another potential, was made for 24 random cases of this sort. It changed none of 31 barriers by over 0.03 eV, and 2 more had a value in only one of the searches. Rearranged structures are only met by chance, and it met one over 0.1 eV below the usual search's lowest in 1 of those cases. In one its lowest site was 1.6 eV (20%) higher.", "In 15 random cases on flat metals, two more layers with a finer k-mesh and more vacuum changed barriers by a mean of 0.01 eV (2% of their mean size) and at most 0.03 eV, and adsorption energies by a mean of 0.04 eV (1% or less of their mean size) and at most 0.14 eV. In 1 case the larger cell gave no barrier. In one more the two cells' lowest sites were unlike structures, 2.8 eV apart.", "In 11 random cases on flat metals, a wider cell changed barriers by a mean of 0.01 eV (3% of their mean size) and at most 0.07 eV, and adsorption energies by a mean of 0.04 eV (1% of their mean size) and at most 0.11 eV. In one more the two cells' lowest sites were unlike structures, 1.1 eV apart."], "meanings": "An adsorption energy is from the clean slab and the free atom, and is negative where the atom binds. A barrier for hopping is the highest saddle on the lowest route that was found from the adatom's lowest site to a copy of it, less that site's energy. A structure counts as rearranged, and not as a site, if an atom of the slab has left its place, or if the adatom lies over 2 Å below where it would touch the slab from above (by covalent radii).", "doubts": ["Some of these results are doubtful; see the notes after them."], "energies_eV": {"barrier for hopping, in the easiest direction": {"r²SCAN+rVV10": 0.712, "PBEsol": 1.037, "RPBE": 0.777}, "adsorption energy": {"r²SCAN+rVV10": -3.014, "PBEsol": -3.674, "RPBE": -2.556}}, "not_found": ["r²SCAN+rVV10 has no barrier for exchange with a surface atom, as it didn't converge on a saddle at the top of the path."], "agreement_between_methods": ["The barrier for hopping spans 0.325 eV among these 3 methods, or 39% of their mean size.", "The adsorption energy spans 1.118 eV among these 3 methods, or 36% of their mean size.", "They agree on the sign of each energy that more than one of them gives."], "rates_per_second": {"about": "At 25, 100, 250 and 400 °C, for crossing one copy of that saddle from the site that its barrier counts from, by transition-state theory with no tunnelling or recrossing. Every method takes r²SCAN+rVV10's prefactors, which treat the adatom alone, on a held slab, as a quantum harmonic oscillator. The prefactors haven't been checked against measurements, and an error of 0.1 eV in a barrier changes a rate 49-fold at 25 °C and 5.6-fold at 400 °C.", "hopping, in the easiest direction": {"prefactor": "3.1e12, 3.1e12, 3.1e12, 3.1e12 (from vibrations of 2.7, 2.9 and 3.8 THz at the site, and 2.4 and 4.1 THz across the saddle)", "r²SCAN+rVV10": "2.9e0, 7.5e2, 4.3e5, 1.4e7", "PBEsol": "9.2e-6, 3.1e-2, 3.2e2, 5.3e4", "RPBE": "2.3e-1, 1.0e2, 1.0e5, 4.7e6", "fastest_over_slowest": "3.1e5, 2.5e4, 1.4e3, 2.7e2"}}, "routes_in_r²SCAN+rVV10": {"barrier for hopping, in the easiest direction": "Routes of this height span the whole plane. On the corrected potential one of them has 2 moves, of 2.1 and 2.9 Å, and advances by (5.0, 0.0) Å."}, "sites_and_saddles_in_r²SCAN+rVV10": {"lowest site": {"place": "0.3 Å from a fourfold hollow", "nearest_neighbours_A": "1 Ni at 2.37, 2 Cu at 2.56, 1 Cu at 2.66", "height_over_the_clean_slab's_outermost_atom_A": 1.74, "most_displaced_atom_of_the_slab": "Cu, by 0.08 Å", "adatom's_Bader_charge_e": 0.4, "adatom's_Hirshfeld_moment_muB": 3.54, "cell's_moment_muB": 4.26, "change_in_the_work_function_eV": -0.56, "atoms_around_the_adatom_A": "Mo 0.00 0.00 0.00; Ni 1.08 1.08 -1.81; Cu -1.51 1.11 -1.73; Cu 1.11 -1.51 -1.73; Cu -1.45 -1.45 -1.68; Cu -0.19 -0.19 -3.47; Cu 1.07 3.57 -1.74; Cu 3.57 1.07 -1.74; Cu -0.20 2.33 -3.48; Cu 2.33 -0.20 -3.48"}, "saddle of the hop": {"energy_over_the_lowest_site_eV": 0.712, "place": "a bridge", "nearest_neighbours_A": "1 Cu at 2.47, 1 Cu at 2.51", "height_over_the_clean_slab's_outermost_atom_A": 2.01, "most_displaced_atom_of_the_slab": "Cu, by 0.13 Å", "adatom's_Bader_charge_e": 0.38, "adatom's_Hirshfeld_moment_muB": 4.32, "cell's_moment_muB": 4.94, "change_in_the_work_function_eV": -0.62, "adatom's_rough_share_of_the_motion_along_the_path": 0.95, "atoms_around_the_adatom_A": "Mo 0.00 0.00 0.00; Cu 0.00 1.27 -2.12; Cu 0.00 -1.38 -2.10; Ni 2.46 1.19 -2.04; Ni -2.46 1.19 -2.04; Cu 2.48 -1.32 -1.95; Cu -2.48 -1.32 -1.95; Cu 1.27 -0.07 -3.78; Cu -1.28 -0.07 -3.78"}, "end of the exchange": {"nearest_neighbours_A": "1 Ni at 2.28, 2 Cu at 2.59, 5 Cu at 2.65, 1 Cu at 2.68", "height_over_the_clean_slab's_outermost_atom_A": 0.26, "most_displaced_atom_of_the_slab": "Ni, by 2.45 Å, with its neighbours 1 Mo at 2.28, 1 Cu at 2.38, 2 Cu at 2.39 Å", "place": "in the place of the atom that it pushed out", "adatom's_Bader_charge_e": 0.59, "adatom's_Hirshfeld_moment_muB": 1.91, "cell's_moment_muB": 2.74, "change_in_the_work_function_eV": -0.16, "atoms_around_the_adatom_A": "Mo 0.00 0.00 0.00; Ni -1.32 1.31 1.32; Cu -0.04 -2.58 -0.26; Cu 2.58 0.04 -0.26; Cu 1.22 1.29 -1.97; Cu -1.29 -1.22 -1.97; Cu 1.23 -1.23 -2.00; Cu -0.03 2.65 -0.20; Cu -2.65 0.03 -0.20; Cu -1.29 1.29 -1.96; Cu 2.46 -2.46 -0.24; Cu 2.47 2.54 -0.24; Cu -2.54 -2.47 -0.24; Cu -2.59 2.59 -0.23; Cu -0.03 0.03 -3.76"}}, "clean_surface": {"work_function_eV": {"r²SCAN+rVV10": 4.73, "PBEsol": 4.77, "RPBE": 4.43}, "top_layer's_d_band_centre_from_the_Fermi_level_eV": {"r²SCAN+rVV10": {"Cu": -2.42, "Ni": -1.01}}}, "free_atom": {"moment_muB": {"r²SCAN+rVV10": 6.0, "PBEsol": 6.0, "RPBE": 6.0}}, "notes_on_the_results": {"doubts": ["r²SCAN+rVV10 converged on a lower saddle than the one given, which the search's last paths don't include, so it may have missed a lower route.", "The methods give the adatom unlike spins at its lowest site, with 3.5 μB in r²SCAN+rVV10, 2.3 μB in PBEsol and 3.1 μB in RPBE."]}, "run_times": ["r²SCAN+rVV10 relaxation of a bulk metal in the DFT code (1 atoms): 8 s on 8 vCPUs (AMD EPYC).", "r²SCAN+rVV10 relaxation of a clean slab (80 atoms): 685 s on 16 vCPUs (AMD EPYC).", "search for sites and paths on the learned potential PET-OMat-S v1.0.0 (81 atoms): 126 s on 8 vCPUs (Intel Xeon).", "r²SCAN+rVV10 single points that steer the search in the DFT code, 10 runs (81 atoms): 149 to 805 s each on 16 vCPUs (AMD EPYC, AMD EPYC 9755, Intel Xeon).", "search for sites and paths on the learned potential PET-OMat-S v1.0.0, corrected to the DFT points so far, 4 runs (81 atoms): 202 to 377 s each on 8 vCPUs (AMD EPYC).", "r²SCAN+rVV10 points that settle a minimum, and its search for lower states, in the DFT code, 2 runs (81 atoms): 868 to 1,083 s each on 16 vCPUs (AMD EPYC, Intel Xeon).", "r²SCAN+rVV10 points that settle a saddle, and its search for lower states, in the DFT code, 3 runs (81 atoms): 687 to 4,007 s each on 16 vCPUs (AMD EPYC, AMD EPYC 9755, Intel Xeon).", "r²SCAN+rVV10 single point of a clean slab, with the search for lower states, in the DFT code (80 atoms): 947 s on 16 vCPUs (AMD EPYC).", "r²SCAN+rVV10 states of a free atom in the DFT code (1 atoms): 32 s on 8 vCPUs (AMD EPYC).", "r²SCAN+rVV10 single points for the adatom's vibrations in the DFT code, 2 runs (81 atoms): 594 to 727 s each on 16 vCPUs (AMD EPYC).", "PBEsol relaxation of a bulk metal in the DFT code (1 atoms): 7 s on 8 vCPUs (AMD EPYC).", "PBEsol relaxation of a clean slab, 2 runs (80 atoms): 30 to 460 s each on 16 vCPUs (AMD EPYC).", "PBEsol single point of a clean slab, with the search for lower states, in the DFT code (80 atoms): 374 s on 16 vCPUs (AMD EPYC).", "PBEsol states of a free atom in the DFT code (1 atoms): 10 s on 8 vCPUs (AMD EPYC).", "PBEsol points that settle a minimum, and its search for lower states, in the DFT code (81 atoms): 386 s on 16 vCPUs (AMD EPYC).", "PBEsol points that settle a saddle, and its search for lower states, in the DFT code (81 atoms): 517 s on 16 vCPUs (AMD EPYC).", "RPBE relaxation of a bulk metal in the DFT code (1 atoms): 6 s on 8 vCPUs (AMD EPYC).", "RPBE relaxation of a clean slab, 2 runs (80 atoms): 40 to 289 s each on 16 vCPUs (AMD EPYC).", "RPBE single point of a clean slab, with the search for lower states, in the DFT code (80 atoms): 392 s on 16 vCPUs (AMD EPYC).", "RPBE states of a free atom in the DFT code (1 atoms): 9 s on 8 vCPUs (AMD EPYC).", "RPBE points that settle a minimum, and its search for lower states, in the DFT code (81 atoms): 533 s on 16 vCPUs (Intel Xeon).", "RPBE points that settle a saddle, and its search for lower states, in the DFT code (81 atoms): 346 s on 16 vCPUs (AMD EPYC)."]}